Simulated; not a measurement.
{"formula": "YCuTeS", "space_group": "R-3m", "property": "effective masses", "method": {"name": "r²SCAN without spin–orbit coupling or phonons, as the bare bands' conductivity masses, averaged over each edge's carriers at 300 K", "program": "The DFT code and BoltzTraP2 26.3.1", "known_error": "In our tests against HSE06 with spin–orbit coupling, r²SCAN's mean masses were 8% off for the electrons of 12 semiconductors and 13% off for the holes of nine, which were mostly too light."}, "notes": ["A carrier's mass is the harmonic mean over directions.", "The distance to the next band is the least at one k-point, among the states within 0.1 eV of the edge.", "Spin–orbit coupling on its heavy atoms can change the masses markedly.", "Coordinates of k are in the reciprocal axes of the conventional cell.", "The remaining notes are on the crystal's structure and ground state.", "r²SCAN puts Cu's and Ag's filled d levels too high, so such a compound's gap is typically 0.6 to 1.1 eV too narrow, and can close.", "With spin–orbit coupling a gap in r²SCAN is usually too narrow, so it needn't be nearer the real one than the gap without."], "caution": "Some of these results are doubtful; see the notes after them.", "structure": {"cell": {"a": 4.392, "c": 34.025}, "sites": [["Y", "6c", 0, 0, 0.1128], ["Cu", "6c", 0, 0, 0.3077], ["Te", "6c", 0, 0, 0.3848], ["S", "6c", 0, 0, 0.1967]], "relaxed_in": "r²SCAN", "starting_structure": "a calculated one from the Alexandria database"}, "values": {"electron_mass_mₑ": 0.7, "electron_masses_by_direction_mₑ": {"in the ab plane": 0.65, "along c": 0.83}, "electron_density_of_states_mass_mₑ": 2.4, "effective_density_of_conduction_states_at_300_K_per_cm3": 9.2e+19, "conduction_bottom_at": "near k = (0.28, 0.28, 0)", "distance_to_the_next_conduction_band_eV": 0.41, "hole_mass_mₑ": 0.74, "hole_masses_by_direction_mₑ": {"in the ab plane": 0.51, "along c": 8.0}, "hole_density_of_states_mass_mₑ": 2.4, "effective_density_of_valence_states_at_300_K_per_cm3": 9.1e+19, "valence_top_at": "near k = (0, 0.03, 0.65)", "distance_to_the_next_valence_band_eV": 0.0}, "ground_state": {"method": "r²SCAN", "program": "dft", "energy_above_hull_meV_per_atom": 80, "magnetic_order": "none"}, "notes_on_the_results": {"notes": ["HSE06 puts the conduction bottom at zone-boundary point k = (0, 0.5, 1), so the electrons' masses may differ from these.", "HSE06 puts the valence top at Γ, so the holes' masses may differ from these.", "The remaining notes are on the crystal's structure and ground state.", "Another structure of this formula, one built by analogy with a form of LaCuTeS, in space group P2_1/c, lies 45 meV per atom below the crystal."]}, "run_times": {"this_property": ["r²SCAN single point with band energies, 2 runs (8 atoms, 64 k-points): 7 s (bands at 2 k-points) and 11 s (bands at 42 k-points) on 4 vCPUs (Intel Xeon).", "r²SCAN single point with band energies, 5 runs (8 atoms, 64 k-points): from 7 s (bands at 235 k-points) to 24 s (bands at 247 k-points) on 16 vCPUs, summing to 67 s.", "BoltzTraP2, band interpolation and Boltzmann transport (8 atoms, 8 bands, 695 irreducible k-points): 39 s on 4 vCPUs (Intel Xeon).", "Together these used 22 vCPU-minutes."]}}